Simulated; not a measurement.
{"formula": "C7H9AgF4O4S2", "space_group": "P-1", "property": "band gap", "method": {"name": "HSE06, without phonons or spin–orbit coupling, but for the values that name the coupling", "program": "dft", "known_error": "In our tests on crystals of molecules or rare-gas atoms, HSE06's gap was 2 to 4.6 eV narrower than our G₀W₀'s and 3.8 narrower than one measured band gap, though 0.3 above one edge of absorption."}, "notes": ["Coordinates of k are in the reciprocal axes of the conventional cell."], "values": {"band_gap_eV": 4.28, "gap_type": "indirect", "valence_top_at": "zone-boundary point k = (0.5, 0.5, 0.5)", "conduction_bottom_at": "zone-boundary point k = (0.5, 0, 0.5)", "least_direct_gap_eV": 4.33, "least_direct_gap_at": "zone-boundary point k = (0.5, 0.5, 0.5)", "band_gap_with_spin_orbit_eV": 4.27}, "structure": {"cell": {"a": 6.565, "b": 8.11, "c": 10.845, "alpha": 88.03, "beta": 83.77, "gamma": 84.88}, "sites": [["Ag", "2i", 0.1863, 0.4655, 0.0636], ["H", "2i", 0.0152, 0.1515, 0.3966], ["H", "2i", 0.0438, 0.3682, 0.3722], ["H", "2i", 0.0716, 0.6933, 0.3255], ["H", "2i", 0.0935, 0.8772, 0.0471], ["H", "2i", 0.2594, 0.2205, 0.3408], ["H", "2i", 0.2659, 0.6048, 0.7482], ["H", "2i", 0.3036, 0.8196, 0.745], ["H", "2i", 0.302, 0.981, 0.9671], ["H", "2i", 0.3376, 0.865, 0.1064], ["C", "2i", 0.0939, 0.2442, 0.3394], ["C", "2i", 0.2231, 0.2593, 0.7887], ["C", "2i", 0.2324, 0.7197, 0.7983], ["C", "2i", 0.259, 0.8726, 0.0228], ["C", "2i", 0.3439, 0.1738, 0.6731], ["C", "2i", 0.358, 0.6445, 0.3486], ["C", "2i", 0.4667, 0.2935, 0.5864], ["O", "2i", 0.0561, 0.3407, 0.7689], ["O", "2i", 0.1811, 0.7221, 0.3831], ["O", "2i", 0.303, 0.2424, 0.8862], ["O", "2i", 0.3991, 0.539, 0.2707], ["S", "2i", 0.0431, 0.2275, 0.1802], ["S", "2i", 0.3502, 0.6866, 0.9402], ["F", "2i", 0.2132, 0.104, 0.6056], ["F", "2i", 0.3338, 0.4236, 0.5565], ["F", "2i", 0.4615, 0.7849, 0.5195], ["F", "2i", 0.482, 0.0504, 0.7083]], "relaxed_in": "r²SCAN+rVV10", "starting_structure": "a measured one from the Crystallography Open Database"}, "ground_state": {"method": "r²SCAN+rVV10", "program": "dft", "energy_above_hull_meV_per_atom": 245, "band_gap_eV": 3.22, "magnetic_order": "none"}, "notes_on_the_results": {"notes": ["The gap with spin–orbit coupling is HSE06's, less the 0.01 eV that the coupling takes from the gap in r²SCAN on this structure.", "The remaining notes are on the crystal's structure and ground state.", "Its volume ends 5% smaller than in the measured structure from which it began. The calculation leaves out thermal and zero-point expansion."]}, "run_times": {"this_property": ["HSE06 single point with band energies (54 atoms, 12 k-points, bands at 7 k-points): 45 s on 16 vCPUs (AMD EPYC).", "r²SCAN single point, 2 runs (54 atoms): 11 s (18 k-points) and 23 s (72 k-points) on 16 vCPUs (AMD EPYC).", "r²SCAN single point with band energies, 3 runs (54 atoms, 18 k-points): from 14 s (bands at 15 k-points) to 40 s (bands at 59 k-points) on 16 vCPUs, summing to 85 s.", "r²SCAN+SOC single point with band energies (54 atoms, 18 k-points, with a search for the band edges over many further k-points): 40 s on 16 vCPUs (AMD EPYC).", "Together these used 54 vCPU-minutes.", "Of these, the runs added for a study of the band edges with spin–orbit coupling (methods run: r²SCAN, r²SCAN+SOC) used 42 vCPU-minutes.", "A calculation may also rest on runs that weren't added for it."]}}